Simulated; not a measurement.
{"formula": "Bi3Te2Se", "space_group": "P-3m1", "property": "relaxed structure and formation energy", "method": {"name": "r²SCAN+rVV10", "program": "dft", "known_error": "On layered crystals in our tests, it missed measured formation enthalpies by 0.08 eV per atom and volumes by 1.9% on average. Its competing phases and elements may have used one too. Put on one zero, their energies agreed within 0.13 meV per atom in nine of ten, but about one magnetic run in fifty ended in another state."}, "notes": ["The values with spin–orbit coupling rest on a further run, with no atom moved. All the others leave it out. In our tests on four compounds of Pb, formation energies lay 0.12 eV per atom below measured enthalpies on average without the coupling, and 0.03 below with it.", "The hull is built from a list of measured and predicted phases of these elements, in the same method. Most of those were relaxed by a learned potential and then loosely by DFT, which in a few left the potential's cell as it was.", "Without spin–orbit coupling, which lowers free atoms of Tl, Pb, Bi and Po, the cohesive energy is too high.", "A label such as Bi1 counts that element's sites, in the structure's order.", "The formation energy is relative to rhombohedral Bi, trigonal Te and trigonal Se."], "caution": "Some of these results are doubtful; see the notes after them.", "values": {"formation_energy_eV_per_atom": -0.26, "energy_above_hull_meV_per_atom": 26, "cohesive_energy_eV_per_atom": 2.82, "band_gap_eV": 0.0, "states_at_fermi_level_per_eV_per_atom": 0.019, "unenhanced_sommerfeld_coefficient_mJ_per_K2_per_mol_of_atoms": 0.04, "density_g_per_cm3": 8.01, "volume_Å3_per_atom": 33.21, "magnetic_order": "none", "formation_energy_with_spin_orbit_eV_per_atom": -0.201, "band_gap_with_spin_orbit_eV": 0.0, "states_at_fermi_level_with_spin_orbit_per_eV_per_atom": 0.04, "dimensions_of_bonding": 2, "is_polar": false, "nearest_neighbours_Å": {"Bi–Se": 2.91, "Bi–Bi": 3.03, "Bi–Te": 3.05}, "neighbours": {"Bi1": "6 Te (3 at 3.05 and 3 at 3.25 Å) [BiTe₆ octahedron, angles 84 to 92°]", "Bi2": "3 Se at 2.91 Å and 3 Te at 3.24 Å [BiSe₃Te₃ octahedron, angles 85 to 97°]", "Bi3": "3 Bi at 3.03 Å and 3 Se at 3.54 Å", "Te1": "3 Bi at 3.05 Å", "Te2": "6 Bi (3 at 3.24 and 3 at 3.25 Å)", "Se": "6 Bi (3 at 2.91 and 3 at 3.54 Å)"}, "lowest_mixture_of_other_formulas": [{"formula": "Bi2Te2Se", "space_group": "R-3m", "share_of_atoms": 0.833, "formation_energy_eV_per_atom": -0.343, "structure_is_from": "the Materials Project"}, {"formula": "Bi", "share_of_atoms": 0.167}], "energy_above_that_mixture_meV_per_atom": 26}, "structure": {"cell": {"a": 4.358, "c": 24.228}, "sites": [["Bi", "2c", 0, 0, 0.1334], ["Bi", "2d", "1/3", "2/3", 0.3028], ["Bi", "2d", "1/3", "2/3", 0.5347], ["Te", "2d", "1/3", "2/3", 0.062], ["Te", "2d", "1/3", "2/3", 0.7814], ["Se", "2c", 0, 0, 0.3627]], "relaxed_in": "r²SCAN+rVV10", "before_relaxation": {"source": "a calculated one from the Open Quantum Materials Database", "space_group": "P-3m1", "cell": {"a": 4.407, "c": 24.158}, "sites": [["Bi", "2c", 0, 0, 0.1275], ["Bi", "2d", "1/3", "2/3", 0.2982], ["Bi", "2d", "1/3", "2/3", 0.535], ["Te", "2d", "1/3", "2/3", 0.0556], ["Te", "2d", "1/3", "2/3", 0.7866], ["Se", "2c", 0, 0, 0.3588]]}}, "notes_on_the_results": {"notes": ["DFT reaches this structure both by itself and after a learned potential has taken the relaxation's first steps. No distortion of lower symmetry was looked for, except any that an order of spins or orbitals brings, so the crystal may be unstable against one.", "The states at the Fermi level are averaged over about 0.1 eV. The mesh of k-points doesn't resolve so few, so they and the Sommerfeld coefficient are only rough.", "Through its 6 Te, Bi1 shares edges with 9 Bi, and corners with 3 Bi (Bi–Te–Bi 180°). Through its 3 Te and 3 Se, Bi2 shares edges with 12 Bi, and corners with 6 Bi (Bi–Se/Te–Bi 165 to 180°). Through its 3 Se, Bi3 shares edges with 3 Bi, and corners with 9 Bi (Bi–Se–Bi 76 to 165°).", "The strongest bonds, judged by their lengths, form layers, and the shortest contact between those is Bi–Se at 3.54 Å.", "Another structure of this formula, one from OQMD in space group P-3m1 too but with its atoms arranged differently, lies 25 meV per atom below the crystal. That structure has a formation energy of −0.284 eV per atom and 33.1 Å³ per atom, and is listed with 12 atoms in its primitive cell. On its own mesh of k-points, that structure's gap is zero in r²SCAN+rVV10.", "No moments survive from a start with parallel spins.", "Any gap is under 0.05 eV, as the valence and conduction bands touch or nearly do. They are at most 0.01 eV apart.", "With spin–orbit coupling any gap is at most 0.03 eV.", "Its bands, in r²SCAN+rVV10, touch or overlap only slightly, and that functional can close a real gap."]}, "run_times": {"relaxation_and_ground_state": ["The learned potential PET-MAD, first guess at the structure, which DFT may not use (12 atoms): 20 s on 4 vCPUs (AMD EPYC).", "r²SCAN+rVV10 single point, 4 runs (12 atoms): from 9 s (25 k-points, spin-polarised) to 11 s (36 k-points, spin-polarised, light settings) on 4 vCPUs (AMD EPYC), summing to 39 s.", "r²SCAN+rVV10 relaxation, 3 runs (12 atoms): from 9 s (144 k-points, 2 steps) to 20 s (144 k-points, 8 steps) on 16 vCPUs (AMD EPYC), summing to 43 s.", "r²SCAN+rVV10 relaxation (12 atoms, 25 k-points, 7 steps): 12 s on 4 vCPUs (AMD EPYC).", "r²SCAN+rVV10 single point with band energies, 3 runs (12 atoms, 98 k-points): from 7 s (bands at 15 k-points) to 24 s (bands at 232 k-points) on 16 vCPUs (AMD EPYC), summing to 41 s.", "r²SCAN+rVV10 single point with band energies (12 atoms, 98 k-points, bands at 14 k-points): 18 s on 4 vCPUs (AMD EPYC).", "r²SCAN+rVV10 single point with density of states (12 atoms, 98 k-points, 784-point k-mesh for the density of states): 23 s on 16 vCPUs (AMD EPYC).", "r²SCAN+rVV10+SOC single point with density of states (12 atoms, 98 k-points, 784-point k-mesh for the density of states): 4.0 min on 16 vCPUs (AMD EPYC).", "r²SCAN+rVV10+SOC single point with band energies, 2 runs (12 atoms, 98 k-points): 27 s (with a search for the band edges over many further k-points) and 28 s (bands at 11 k-points) on 16 vCPUs (AMD EPYC).", "Together these used 1.9 vCPU-hours."]}}